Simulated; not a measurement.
{"formula": "ZnWO3F2", "space_group": "Cmcm", "property": "point defect", "of": {"defect": "interstitial H"}, "method": {"name": "r²SCAN supercell at one k-point, searched from several starting structures in PBEsol, corrected for its size, and set against HSE06's band edges", "program": "VASP 6.6.1, with our DFT code for the band edges and the permittivity, and pydefect 0.10.1 for the correction"}, "notes": ["Charges from +1 to −1 were calculated, in a supercell of 70 atoms whose images lie 9.6 Å apart. There, at one mean-value k-point, away from Γ, VASP relaxed eleven defect structures with PBEsol, and then, with r²SCAN, the best at each charge that the defect held. A relaxation stops, often at its first step in the second functional, once it is predicted to gain under 4 meV more in the first or 8 meV in the second, and that gain is counted. One that runs out of steps may have up to 50 meV left. The size correction (after Kumagai and Oba) uses a static permittivity of 9 to 62 by axis.", "The remaining notes are on the crystal's structure and ground state.", "In a wide-gap oxide of Ti, V, Nb, Ta, Mo or W, the gap in r²SCAN is typically 0 to 15% below the measured edge of absorption, by our tests."], "values": {"host_band_gap_eV": 5.04, "stable_charges": [1, 0, -1], "transition_levels": [{"charges": "+1/0", "above_valence_band_eV": 4.08, "below_conduction_band_eV": 0.96}, {"charges": "0/-1", "above_valence_band_eV": 4.97, "below_conduction_band_eV": 0.06}], "formation_energy_with_fermi_level_at_valence_band_top_eV": {"+1": -2.86, "0": 1.22, "-1": 6.2}, "formation_energy_with_fermi_level_in_mid_gap_eV": -0.34, "growth_for_these_energies": {"favours_the_defect": "most", "chemical_potentials_from_elements_at_0_K_eV": {"H": -0.71}, "in_equilibrium_with": ["H₂ gas at 1000 K and 1 bar"]}, "unpaired_electrons": {"+1": 0, "0": 1, "-1": 0}, "capture_of_a_carrier": {"charge_before": 0, "captures": "hole", "zero_phonon_line_eV": 4.08, "relaxation_energy_eV": 0.93, "mean_phonon_energy_meV": 95, "huang_rhys_factor": 9.8, "classical_barrier_to_nonradiative_capture_eV": 2.67, "emission_peak_if_radiative_eV": 3.15, "emission_width_at_300_K_eV": 0.72}}, "structure": {"cell": {"a": 3.655, "b": 10.042, "c": 9.627}, "sites": [["Zn", "4a", 0, 0, 0], ["W", "4c", 0, 0.2686, 0.25], ["O", "4c", 0, 0.8136, 0.25], ["O", "8f", 0, 0.157, 0.11], ["F", "8f", 0, 0.4296, 0.1095]], "relaxed_in": "r²SCAN", "starting_structure": "a calculated one from the Open Quantum Materials Database"}, "ground_state": {"method": "r²SCAN", "program": "our DFT code", "energy_above_hull_meV_per_atom": 14, "magnetic_order": "none"}, "notes_on_the_results": {"notes": ["Aligned by the mean electrostatic potential, HSE06's valence-band top lies 0.82 eV below r²SCAN's, and its conduction-band bottom 0.42 eV above r²SCAN's, whose gap is 3.81 eV with the supercell's settings. These values leave out spin–orbit coupling, which narrows the ground state's gap by 0.03 eV. Unless it is said below, a deep level stays put while those edges move, so its depth changes by that edge's shift.", "At a charge of +1, it has 1 O at 1.01 Å. At a charge of 0, with one unpaired electron and 68% of the atoms' spin on one W, it has 1 O at 0.99 Å. At a charge of −1, it has 2 W at 1.88 Å and 3 O at 2.06 to 2.25 Å.", "At a charge of 0 the defect can capture a hole from the valence-band top, which frees 4.08 eV. The atoms then move, by 2.0 amu^½ Å in mass-weighted distance, and give 0.93 eV to phonons, so the emission peaks at 3.15 eV. Of that relaxation, 0.42 eV is the correction for the cell's size, mostly for the ions' polarisation beyond it. The motion and its forces are only those within the cell. By the forces that set off that motion, the phonons' mean energy is 95 meV, and so the Huang–Rhys factor is 9.8. That makes the band 0.70 eV wide at half its height in the cold, and 0.72 eV at 300 K. The two states' parabolas cross 2.7 eV up, which is the classical barrier to capture without light. Any error in HSE06's gap passes into these energies. Stiff modes rule the phonons' mean energy, so the Huang–Rhys factor is a lower bound. The hole is taken from its band's edge, though by this method it first traps itself in this crystal, by 1.04 eV, which would lower the zero-phonon line by as much. In our tests in GaN, this method's emission peaks were 0.15 to 0.9 eV too low.", "H₂ is taken as no richer than at 1000 K and 1 bar, and all else is at 0 K. Steam and hydrogen's other gaseous compounds are counted only as solids at 0 K, so in a crystal that hydrogen reduces easily the true formation energy is higher. With the Fermi level less than 2.86 eV above the valence-band top its energy is below zero, so it would form until it had pushed the Fermi level back.", "The level (0/−1) lies inside r²SCAN's own conduction band, and would leave the gap if it moved with that edge to HSE06's. The level (0/−1) lies so near the conduction-band bottom that the charge −1 may not be stable. By this method, the last electron at a charge of −1 is bound hardly more deeply, if at all, than one that traps itself in the perfect crystal, which gains 0.40 eV with its self-interaction avoided. So it may belong or pass to the host, and that charge may not be stable. Only its likeliest places were calculated, so a lower one may have been missed. Only the nearest neighbours are listed, so longer bonds may be left out. In such a compound of W, HSE06's gap may be too wide as well as too narrow, and the levels' depths err with it. The edges' error also passes into the formation energies of charged states, and of those with a shallow or localised carrier.", "The remaining notes are on the crystal's structure and ground state.", "The crystal's relaxation began in space group P2_1/m with 14 atoms in the primitive cell, and ended within 0.03 Å of the higher symmetry of space group Cmcm."], "on_the_method": {"known_error": "This sort of defect wasn't checked systematically, but donors' levels deeper than 0.1 eV were 0.4 eV from measured ones on average, and anion vacancies' 0.6 eV; formation energies were 0.5 eV off for Schottky and Frenkel pairs, nearly all in halides, and a like calculation of neutral oxygen vacancies was 0.8 eV off."}}, "run_times": {"this_property": ["Our DFT code, r²SCAN single point, 2 runs (14 atoms): 8 s (60 k-points) and 16 s (234 k-points) on 4 vCPUs (AMD EPYC).", "Our DFT code, HSE06 single point with band energies (14 atoms, 30 k-points, bands at 7 k-points): 61 s on 16 vCPUs (AMD EPYC).", "Our DFT code, r²SCAN single point with band energies (14 atoms, 108 k-points, bands at 4 k-points): 12 s on 4 vCPUs (AMD EPYC).", "Our DFT code, r²SCAN DFPT Γ-point phonons, permittivity and Born charges with their ground state (14 atoms, 60 k-points, further k-points of its own for the field's response): 36 s on 16 vCPUs (AMD EPYC).", "pydefect, finite-size charge corrections, 13 runs: 2 to 3 s each on 4 vCPUs, summing to 32 s.", "Its runs, timed or not, include those on the perfect crystal, and any on an element, but not those behind its hull of competing phases."]}}